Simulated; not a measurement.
{"formula": "Ti(CO3)2", "space_group": "P2_1/c", "property": "Seebeck coefficient against doping and temperature", "of": {"carriers": "holes"}, "method": {"name": "Boltzmann equation at a constant relaxation time, on r²SCAN's bands with spin–orbit coupling", "program": "The DFT code and BoltzTraP2 26.3.1", "known_error": "In our only tests with gaps over 1 eV in r²SCAN, on three oxides and TiCoSb, whose gaps reach 2.2 eV, it fell short of all 14 measured coefficients, typically by a third. Our checks add no k-points between the lines that a note describes, so a value can occasionally be off by several times what they show, above all where many bands cross near an edge, as in a supercell."}, "notes": ["Each mass is that of one parabolic band with as many holes and the same conductivity or Seebeck coefficient.", "The values without an axis are for grains of all orientations side by side. In so low a symmetry the axes are the conductivity's principal ones, which are found anew at each doping and temperature.", "While one sign of carrier conducts, the coefficient depends on how the relaxation time changes with energy, and not on its length. The second set of values has scattering in proportion to the density of states, which in doped crystals missed measurements by more, nearly always falling short, and sometimes had the wrong sign.", "Doping only moves the Fermi level in the static crystal's bands, which is crude at 10²¹ per cm³. Phonon drag and polarons are left out, and whether the crystal can be so doped or so heated isn't calculated.", "The remaining notes are on the crystal's structure and ground state.", "The gap in r²SCAN is typically 20 to 30% too narrow, by our tests."], "caution": "Some of these results are doubtful; see the notes after them.", "values": {"net_doping_per_cm3": [1e+18, 1e+19, 1e+20, 1e+21], "seebeck_coefficient_microvolt_per_K": {"300 K": [642, 446, 266, 142], "600 K": [790, 592, 396, 213], "900 K": [836, 637, 439, 244]}, "seebeck_coefficient_with_scattering_by_density_of_states_microvolt_per_K": {"300 K": [524, 327, 141, 20], "600 K": [666, 468, 273, 105], "900 K": [746, 548, 351, 167]}, "seebeck_coefficient_by_axis_microvolt_per_K": {"best conducting": {"300 K": [646, 450, 272, 155], "600 K": [800, 602, 406, 222], "900 K": [841, 643, 445, 248]}, "second": {"300 K": [662, 466, 286, 143], "600 K": [796, 598, 401, 213], "900 K": [838, 640, 442, 246]}, "third": {"300 K": [606, 409, 224, 97], "600 K": [741, 543, 348, 170], "900 K": [803, 605, 407, 216]}}, "conductivity_over_relaxation_time_1e18_per_ohm_m_s": {"300 K": [0.012, 0.12, 1.1, 8.4], "600 K": [0.0072, 0.071, 0.7, 6.3], "900 K": [0.0053, 0.053, 0.53, 4.9]}, "conductivity_over_relaxation_time_by_axis_1e18_per_ohm_m_s": {"best conducting": {"300 K": [0.017, 0.17, 1.6, 13], "600 K": [0.011, 0.11, 1.1, 10], "900 K": [0.0087, 0.087, 0.86, 8.2]}, "second": {"300 K": [0.01, 0.1, 1.0, 8.7], "600 K": [0.007, 0.07, 0.69, 6.3], "900 K": [0.0053, 0.053, 0.52, 4.9]}, "third": {"300 K": [0.0076, 0.075, 0.67, 3.7], "600 K": [0.0031, 0.031, 0.3, 2.3], "900 K": [0.0019, 0.019, 0.19, 1.6]}}, "fermi_level_below_the_valence_band_top_eV": {"300 K": [-0.12, -0.06, 0.01, 0.09], "600 K": [-0.33, -0.21, -0.09, 0.04], "900 K": [-0.57, -0.39, -0.21, -0.02]}, "conductivity_mass_in_electron_masses": {"300 K": [2.4, 2.4, 2.6, 3.4], "600 K": [3.9, 3.9, 4.0, 4.5], "900 K": [5.3, 5.3, 5.4, 5.7]}, "seebeck_mass_in_electron_masses": {"300 K": [3.2, 3.2, 3.6, 5.7], "600 K": [5.0, 5.0, 5.0, 5.4], "900 K": [4.7, 4.7, 4.7, 4.6]}, "highest_power_factor_over_relaxation_time_1e10_W_per_m_K2_s": {"300 K": 17, "600 K": 29, "900 K": 29}, "doping_at_that_power_factor_per_cm3": {"300 K": 1e+21, "600 K": 1e+21, "900 K": 1e+21}, "seebeck_coefficient_at_that_power_factor_microvolt_per_K": {"300 K": 142, "600 K": 213, "900 K": 244}, "gap_of_these_bands_eV": 2.32}, "structure": {"cell": {"a": 4.716, "b": 8.043, "c": 6.383, "beta": 120.23}, "sites": [["Ti", "2a", 0, 0, 0], ["C", "4e", 0.3687, 0.1926, 0.7989], ["O", "4e", 0.2077, 0.0734, 0.8235], ["O", "4e", 0.2385, 0.1622, 0.2451], ["O", "4e", 0.3503, 0.6704, 0.6759]], "relaxed_in": "r²SCAN", "starting_structure": "a calculated one from the Open Quantum Materials Database"}, "ground_state": {"method": "r²SCAN", "program": "dft", "energy_above_hull_meV_per_atom": 47, "magnetic_order": "none"}, "notes_on_the_results": {"notes": ["The bands have a gap of 2.32 eV, against a gap of 2.32 eV without spin–orbit coupling.", "Within 0.3 eV of their top, the valence bands have maxima at the zone-boundary point k = (0.5, 0, 0) (one valley), at Γ (one valley, 0.06 eV lower), at the zone-boundary point k = (0.5, 0.5, −0.5) (one valley, 0.14 eV lower) and at a point near k = (0.24, 0, 0.32) (2 valleys, 0.19 eV lower). Here k is in the reciprocal axes of the conventional cell. Valleys with a barrier of under 15 meV between them count as one. Where two bands cross, the interpolation can make the crossing look like a valley.", "The sums count the calculated bands' states within 1.2 eV of the band edges, with BoltzTraP2's limit on the Fermi function's argument (fd._FD_XMAX) set to 60. For the second set, our script finds the mean squared velocity at each energy in bins of 0.005 meV, on up to eight randomly shifted k-meshes.", "BoltzTraP2 interpolated the bands from 574 k-points that symmetry leaves distinct, and misses further points near the edges by about 1 meV. The crystal's lattice planes lie up to 8.0 Å apart, so each k-point near a band edge was put on a line of 12 across the zone, at right angles to those planes. As a check, the sums were repeated with lines of half as many, and with a Fourier series that is smoother from one line to the next, each time with other random shifts. That changes the given tables of Seebeck coefficients and conductivities by 2% or less, with a coefficient's size taken as at least 86 μV/K and at most 500.", "The highest power factor is sought among the dopings of 10¹⁷ to 10²¹ per cm³ that give the coefficient the carriers' own sign, and leave the Fermi level within 0.5 eV of the gap. At 300, 600 and 900 K it is still rising at one of those limits."]}, "run_times": {"this_property": ["r²SCAN+SOC single point with band energies, 2 runs (18 atoms, 40 k-points): 11 s (bands at 62 k-points) and 25 s (bands at 125 k-points) on 16 vCPUs (AMD EPYC).", "r²SCAN+SOC single point with band energies, 2 runs (18 atoms, 40 k-points): 35 s (bands at 213 k-points) and 37 s (bands at 212 k-points) on 16 vCPUs (Intel Xeon).", "BoltzTraP2, band interpolation and Boltzmann transport, 3 runs (18 atoms, 14 bands): from 22 s to 27 s (both of those: 574 irreducible k-points) on 4 vCPUs (Intel Xeon), summing to 72 s.", "BoltzTraP2, band interpolation and search for valleys (18 atoms, 14 bands, 155 irreducible k-points): 3 s on 4 vCPUs (AMD EPYC).", "Together these used 34 vCPU-minutes."]}}